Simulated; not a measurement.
{"formula": "Nb4Mo2Sn3C3", "space_group": "C2/c", "property": "plasma frequency and Fermi velocity", "method": {"name": "r²SCAN", "program": "The DFT code and BoltzTraP2 26.3.1", "known_error": "In our tests on 28 metals, its plasma frequencies missed the measured ones by 13% in the median and were mostly too high, most of all in the magnets Fe and FeSn, at 1.7 and 2.6 times the measured."}, "notes": ["BoltzTraP2 interpolated the bands from 9576 irreducible k-points. The sums over the Fermi surface are at 300 K, without spin–orbit coupling. The plasma frequency is Drude's, unscreened. All electrons are taken to have one mean free path λ, which isn't calculated. Correlations that make electrons heavier are left out.", "The remaining notes are on the crystal's structure and ground state.", "r²SCAN puts grey tin, the reference for Sn, about 0.1 eV per atom too far below white tin, the metal (against the real difference in Mehl et al., arXiv:2010.07168). So a metal's formation energy can be about 0.1 eV too high for each Sn atom, as our fit to measured intermetallics also finds, with a wide scatter. That changes its energy above the hull only where elemental Sn is a competing phase."], "structure": {"cell": {"a": 9.73, "b": 5.616, "c": 13.989, "beta": 103.43}, "sites": [["Nb", "8f", 0.1113, 0.0854, 0.084], ["Nb", "8f", 0.2228, 0.0819, 0.4158], ["Mo", "8f", 0.0561, 0.4177, 0.922], ["Sn", "4e", 0, 0.9019, 0.25], ["Sn", "8f", 0.1597, 0.4236, 0.2504], ["C", "4c", 0.25, 0.25, 0], ["C", "8f", 0.0839, 0.2498, 0.4999]], "relaxed_in": "r²SCAN", "starting_structure": "a calculated one from the Open Quantum Materials Database"}, "values": {"plasma_frequency_eV": 3.82, "rms_fermi_velocity_1e5_m_per_s": 3.9, "resistivity_times_mean_free_path_1e-16_ohm_m2": 14.7, "lowest_plasma_frequency_eV": 2.74, "highest_plasma_frequency_eV": 4.3, "resistivity_times_mean_free_path_along_best_axis_1e-16_ohm_m2": 12.0, "resistivity_times_mean_free_path_along_worst_axis_1e-16_ohm_m2": 26.1}, "ground_state": {"method": "r²SCAN", "program": "dft", "energy_above_hull_meV_per_atom": 88, "magnetic_order": "none"}, "notes_on_the_results": {"notes": ["The plasma frequency is 4.30 eV along b, 4.20 at 3° from a and 2.74 at 3° from the normal to the ab plane, with a root mean square of 3.82. On their own k-mesh, these sums have 0.57 states per eV and atom at the Fermi level.", "The resistivity times λ is 12.0 × 10⁻¹⁶ Ω m² along b, 12.2 along a and 26.1 normal to the ab plane, with a harmonic mean of 14.7."]}, "run_times": {"this_property": ["r²SCAN single point with band energies, 25 runs (24 atoms, 144 k-points): from 49 s (bands at 607 k-points) to 3.0 min (bands at 899 k-points) on 16 vCPUs, summing to 55 min.", "BoltzTraP2, band interpolation and Boltzmann transport, 4 runs (24 atoms): from 4 s (15 bands, 61 irreducible k-points) to 11 s (16 bands, 1,214 irreducible k-points) on 4 vCPUs, summing to 27 s.", "BoltzTraP2, band interpolation and Boltzmann transport, 2 runs (24 atoms, 16 bands): 52 s (3,596 irreducible k-points) and 5.2 min (9,576 irreducible k-points) on 32 vCPUs (AMD EPYC).", "Together these used 18 vCPU-hours."]}}